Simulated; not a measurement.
{"conductor": "Ru (hcp)", "grain_boundary": "asymmetric 85° boundary (1 -1 0 1)/(-5 6 -1 -7)", "series": ["Asymmetric high-angle grain boundaries in Ru (hcp)"], "method_of_the_energies": "Plane-wave PAW DFT in our DFT code, at 0 K, without vibrations or spin–orbit coupling. The periodic cell has 176 atoms, and two boundaries about 15 Å apart, which an inversion makes alike. r²SCAN relaxed its atoms (to 0.015 eV/Å, on a coarser mesh, and without the program's test for saddles) and its third vector. The energies are single points on a mesh of 26 k-points in the whole zone, in a single layer along the normal, with a Gaussian smearing of 0.15 eV extrapolated to none, and with the search for lower electronic states on. Those in PBEsol and RPBE are on r²SCAN's structures, scaled evenly to each method's own bulk volume. The plane waves fade out smoothly around 450 eV in r²SCAN, 450 eV in PBEsol and 450 eV in RPBE. The boundary's energy is the excess over the perfect crystal, strained as each grain is, on the same k-points in the plane, so that much of their error cancels.", "method_of_the_resistance": "Landauer transmission at zero bias between two semi-infinite perfect crystals, from plane-wave PAW DFT in our DFT code, in r²SCAN, PBEsol and LAK (the meta-GGA of Lebeda, Aschebrock and Kümmel), all on one structure. The junction's potential comes from a slab of 258 atoms, with about 15 Å or more of each crystal, k-points that span 38 Å or more, a Gaussian smearing of 0.1 eV and no search for lower electronic states. Each crystal's potential comes from a bulk run of its own. The plane waves fade out smoothly around 450 eV in r²SCAN, 360 eV in PBEsol and 570 eV in LAK. The conductance per area, G, is averaged over the electrons' energies at 300 K, with the atoms at rest, and is summed over 66 inequivalent k-points in r²SCAN, on a fixed mesh of 16×8. With G₁ and G₂ the perfect crystals' ballistic conductances, the specific resistance is 1/G − (1/G₁ + 1/G₂)/2, a formula that takes the arriving electrons' directions to be randomised. 1 fΩ m² is 10⁻¹⁵ Ω m². The junction is one boundary of the periodic cell, cut midway to the next on each side, and not relaxed again. The program's second, refined self-consistent run was left out.", "structure_found_by": "Learned potentials only proposed the structures. 2 independent searches, and one more from their best, made 2,413 trials on the learned NEP89 and PET-MAD-XS, many with annealing, that varied the grains' slide and the boundary's number of atoms. The learned PET-MAD ranked the best. r²SCAN relaxed 5 candidates, and this is the lowest that ended soundly, as the relaxation's mesh ranked them. No larger repeat was tried, and the search kept the boundary to a layer about 10 Å thick.", "tests": "These tests began from our usual meshes, which have a single layer of k-points along the normal. We tested one randomly drawn high-angle boundary in each of nine conductors, in r²SCAN. Grains about 1.7 times as thick changed the energy by at most 3%. Outside MoSi2, they changed the resistance by 4% in Cu and by under 2% in the rest. In six, 18 Å of each crystal in place of 11, and a finer sum over k-points, each changed the resistance by under 1%. MoSi2's changed by 7% with a longer slab and by 2% with a finer sum. Searches twice as long, from other seeds, changed the energy by at most 1.9% for eight boundaries in elemental metals and eight in compounds, but two of their resistances by 5 and 9%. For one boundary each in CoAl, RhAl, IrAl, NiSi and NiSi2, 22 Å of each crystal in place of 15 changed the resistance by at most 0.4%, though a crystal's potential had strayed by up to 0.5 eV. On 15 ordered grain boundaries in 11 conductors, 25 Å of each crystal in the slab changed the resistance by at most 0.5%. As a second code, SIESTA with TBtrans repeated 21 of our smaller general boundaries and faults in PBEsol, on the same structures and by the same formula. Of those, 9 had guests, and all were drawn at random. Our DFT code's whole resistance differed from SIESTA's by a median 0.9%, and by at most 19%.", "lab_check": "This method missed its lab check. As a share of what measured polycrystals show for each boundary crossed, which is itself uncertain by up to twofold, the median resistance of three to five clean general boundaries was about 110% in Al, 30% in Cu and 30% in Ni. Against less certain measurements it was about 110% in Ag, 50% in Au and 90% in Mo. In Zn the search gave too few boundaries to compare. Earlier studies by this method missed too, as real boundaries in bulk metals resisted more than the calculated ones. These energies haven't been compared with measurements.", "geometry": {"chosen": "At random, from the boundaries with unlike planes on the two sides that fit a small periodic cell, are turned by over 15° and lie over 10° from a symmetric one. It stands for a general boundary, but isn't a draw from a real film's.", "lower grain": {"plane": "(1 -1 0 1)", "along_x": "[0 -1 1 -1]"}, "upper grain": {"plane": "(-5 6 -1 -7)", "along_x": "[0 -1 1 -1]"}, "disorientation_deg": 85, "that_smallest_equivalent_rotation's_axis_from_the_boundary's_normal_deg": 46, "largest_strain_of_either_grain_in_the_plane_percent": 0.6, "r²SCAN_lattice_constants_A": [2.704, 2.704, 4.262]}, "energy_J_m2": {"r²SCAN": 1.87, "PBEsol": 1.96, "RPBE": 1.7}, "resistance": {"r²SCAN": {"specific_resistance_fOhm_m2": 0.634, "conductance_per_fOhm_m2": 0.8066, "perfect_crystal's_ballistic_conductance_per_fOhm_m2": {"lower grain": 1.63, "upper grain": 1.67}, "percent_of_channels_reflected": {"lower grain": 50.7, "upper grain": 51.6}, "percent_that_must_reflect_for_want_of_a_channel_at_the_same_wavevector_of_this_cell": {"lower grain": 3.0, "upper grain": 5.0}, "change_in_the_resistance_on_every_other_k_point_percent": -0.6}, "PBEsol": {"specific_resistance_fOhm_m2": 0.634, "conductance_per_fOhm_m2": 0.8048, "perfect_crystal's_ballistic_conductance_per_fOhm_m2": {"lower grain": 1.63, "upper grain": 1.66}, "percent_of_channels_reflected": {"lower grain": 50.6, "upper grain": 51.4}, "percent_that_must_reflect_for_want_of_a_channel_at_the_same_wavevector_of_this_cell": {"lower grain": 3.0, "upper grain": 4.0}, "change_in_the_resistance_on_every_other_k_point_percent": -0.2}, "LAK": {"specific_resistance_fOhm_m2": 0.64, "conductance_per_fOhm_m2": 0.8031, "perfect_crystal's_ballistic_conductance_per_fOhm_m2": {"lower grain": 1.64, "upper grain": 1.67}, "percent_of_channels_reflected": {"lower grain": 50.9, "upper grain": 51.9}, "percent_that_must_reflect_for_want_of_a_channel_at_the_same_wavevector_of_this_cell": {"lower grain": 3.0, "upper grain": 5.0}, "change_in_the_resistance_on_every_other_k_point_percent": -0.8}}, "its_range_across_methods_as_percent_of_their_mean": 1.0, "resistivity_that_one_such_boundary_across_a_line_every_10_nm_would_add_uOhm_cm": {"r²SCAN": 6.34, "PBEsol": 6.34, "LAK": 6.4}, "resistance_over_that_of_a_wall_that_scatters_every_electron_at_random": {"r²SCAN": 1.0, "PBEsol": 1.0, "LAK": 1.1}, "copper_by_the_same_methods": {"of": "the mean of six asymmetric high-angle grain boundaries", "specific_resistance_fOhm_m2": {"r²SCAN": 0.185, "PBEsol": 0.184, "LAK": 0.19}, "this_one's_over_that": {"r²SCAN": 3.4, "PBEsol": 3.4, "LAK": 3.4}}, "another_form_of_this_boundary": {"about": "In r²SCAN, the next form, as the relaxation's mesh ranked them.", "energy_J_m2": 1.96, "specific_resistance_fOhm_m2": 0.671}, "the_boundary": {"about": "In r²SCAN, against the perfect crystal with as many atoms. An atom is disturbed if its dozen or so nearest neighbours lie, as a root mean square, over 0.26 Å from their places on either side.", "repeat's_area_A2": 78.5, "excess_volume_A3_per_A2": 0.22, "disturbed_atoms_per_nm2": 31.9, "thickness_of_their_layer_A": 4.0, "change_in_pairs_within_3.24_A_per_nm2": {"Ru–Ru": -7.0}, "shortest_distances_A": {"Ru–Ru": {"here": 2.41, "in_the_bulk": 2.64}}, "roomiest_hole's_distance_to_its_atoms_A": {"here": 2.07, "in_the_bulk": 1.89}}, "structure": {"repeat_in_the_plane_A": [[6.3328, 0.0, 0.0], [2.3004, 12.3879, 0.0]], "lower_crystal": {"fills_the_heights_below_A": 0.0, "vectors_A": [[-1.7275, 2.0646, 0.0], [-2.8777, -4.1293, 0.0], [0.0037, 1.7505, 2.0564]], "atoms_A": [["Ru", 2.44, 3.767, -3.255], ["Ru", 1.581, 3.055, -0.858]]}, "atoms_between_A": [["Ru", 7.06, 9.327, 0.789], ["Ru", 5.342, 11.401, 0.822], ["Ru", 2.452, 7.272, 0.84], ["Ru", 4.164, 5.202, 0.879], ["Ru", 1.292, 1.079, 0.899], ["Ru", 5.89, 3.144, 0.94], ["Ru", 4.473, 8.932, 1.14], ["Ru", 2.754, 10.997, 1.156], ["Ru", 6.187, 6.843, 1.165], ["Ru", 5.051, 0.699, 1.206], ["Ru", 3.3, 2.762, 1.249], ["Ru", 1.577, 4.802, 1.254], ["Ru", 7.104, 11.107, 2.8], ["Ru", 2.475, 9.012, 2.843], ["Ru", 4.173, 6.939, 2.886], ["Ru", 3.051, 0.783, 2.886], ["Ru", 5.882, 4.884, 3.001], ["Ru", 1.274, 2.839, 3.023], ["Ru", 6.214, 8.59, 3.159], ["Ru", 4.478, 10.703, 3.176], ["Ru", 1.543, 6.537, 3.287], ["Ru", 0.445, 0.402, 3.304], ["Ru", 3.27, 4.482, 3.351], ["Ru", 5.015, 2.442, 3.419], ["Ru", 4.215, 8.712, 4.804], ["Ru", 2.54, 10.738, 4.895], ["Ru", 6.309, 10.332, 4.981], ["Ru", 5.876, 6.633, 5.063], ["Ru", 4.822, 0.445, 5.104], ["Ru", 1.241, 4.603, 5.116], ["Ru", 2.97, 2.548, 5.198], ["Ru", 2.285, 0.134, 5.207], ["Ru", 3.305, 6.285, 5.224], ["Ru", 7.844, 8.293, 5.247], ["Ru", 4.881, 4.194, 5.505], ["Ru", 6.707, 2.166, 5.522], ["Ru", 4.715, 10.595, 6.771], ["Ru", 2.744, 12.308, 6.864], ["Ru", 3.24, 8.559, 7.101], ["Ru", 1.481, 6.47, 7.113], ["Ru", 7.496, 10.322, 7.158], ["Ru", 5.814, 8.212, 7.194], ["Ru", 4.502, 2.204, 7.451], ["Ru", 2.6, 3.982, 7.509], ["Ru", 6.335, 4.383, 7.519], ["Ru", 4.173, 6.144, 7.605], ["Ru", 2.669, 0.33, 8.184], ["Ru", 0.686, 2.044, 8.284], ["Ru", 7.524, 12.324, 8.778], ["Ru", 3.172, 10.568, 8.789], ["Ru", 7.78, 8.536, 8.974], ["Ru", 5.781, 10.307, 9.099], ["Ru", 6.163, 6.465, 9.237], ["Ru", 4.136, 8.164, 9.406], ["Ru", 4.42, 4.384, 9.487], ["Ru", 2.412, 6.097, 9.612], ["Ru", 2.709, 2.415, 9.88], ["Ru", 7.006, 4.105, 10.028], ["Ru", 5.288, 2.047, 10.315], ["Ru", 0.958, 0.33, 10.329], ["Ru", 3.5, 0.024, 10.733], ["Ru", 7.823, 10.629, 10.763], ["Ru", 6.108, 8.575, 11.054], ["Ru", 4.093, 10.306, 11.157], ["Ru", 4.401, 6.472, 11.334], ["Ru", 2.379, 8.213, 11.419], ["Ru", 2.686, 4.456, 11.668], ["Ru", 6.996, 6.175, 11.739], ["Ru", 0.958, 2.405, 12.016], ["Ru", 5.273, 4.106, 12.046], ["Ru", 5.536, 0.353, 12.396], ["Ru", 3.531, 2.079, 12.431], ["Ru", 6.11, 10.676, 12.769], ["Ru", 1.793, 0.016, 12.81], ["Ru", 4.39, 8.589, 13.104], ["Ru", 2.364, 10.332, 13.18], ["Ru", 2.666, 6.536, 13.413], ["Ru", 6.985, 8.268, 13.499], ["Ru", 0.945, 4.482, 13.749], ["Ru", 5.26, 6.196, 13.812], ["Ru", 5.543, 2.438, 14.106], ["Ru", 3.534, 4.147, 14.167], ["Ru", 3.807, 0.38, 14.473], ["Ru", 1.799, 2.097, 14.518], ["Ru", 4.377, 10.703, 14.83], ["Ru", 0.065, 0.043, 14.881], ["Ru", 2.656, 8.64, 15.158], ["Ru", 6.97, 10.371, 15.229]], "upper_crystal": {"fills_the_heights_above_A": 15.357, "vectors_A": [[-6.3328, 0.0, 0.0], [-2.3004, -12.3879, 0.0], [-1.7276, -2.0595, 0.3454]], "atoms_A": [["Ru", 6.975, 10.362, 15.213], ["Ru", 6.117, 10.668, 12.738]]}}, "run_times": ["r²SCAN relaxation of the bulk, in our DFT code (2 atoms): 11 s on 16 vCPUs (AMD EPYC).", "r²SCAN relaxation of the two strained crystals, in our DFT code (2 atoms): 20 s on one H200.", "search for the boundary's low forms, on the learned potentials NEP89, PET-MAD-XS and PET-MAD, 3 runs: 1,860 to 1,883 s each on 32 vCPUs (AMD EPYC).", "r²SCAN relaxation of a form of the boundary, in our DFT code, 5 runs (176 to 180 atoms): 12 to 16 s each on one H100.", "r²SCAN single points of the grains' perfect crystals, in our DFT code, 2 runs (2 atoms): 7 to 16 s each on one H100.", "r²SCAN single point of the bicrystal, in our DFT code (176 atoms): 51 s on one H100.", "PBEsol relaxation of the bulk, in our DFT code (2 atoms): 8 s on 16 vCPUs (AMD EPYC).", "PBEsol single point of the bicrystal, in our DFT code (176 atoms): 409 s on 32 vCPUs (AMD EPYC).", "PBEsol single points of the grains' perfect crystals, in our DFT code (2 atoms): 39 s on 16 vCPUs (Intel Xeon).", "RPBE relaxation of the bulk, in our DFT code (2 atoms): 9 s on 16 vCPUs (AMD EPYC).", "RPBE single point of the bicrystal, in our DFT code (176 atoms): 384 s on 32 vCPUs (AMD EPYC).", "RPBE single points of the grains' perfect crystals, in our DFT code (2 atoms): 64 s on 16 vCPUs (Intel Xeon).", "r²SCAN transmission in our DFT code, 2 runs (258 to 266 atoms): 158 to 182 s each on one H100.", "PBEsol transmission in our DFT code (258 atoms): 154 s on one H100.", "LAK transmission in our DFT code (258 atoms): 10,368 s on 32 vCPUs (AMD EPYC).", "r²SCAN single point of the bicrystal, in our DFT code (178 atoms): 1,172 s on 32 vCPUs (Intel Xeon)."]}